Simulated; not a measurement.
{"formula": "ScRu4Ge3", "space_group": "I4/mmm", "property": "optical response and colour of a metal", "method": {"name": "r²SCAN", "program": "dft", "known_error": "In our tests on 21 metals, its reflectance near 633 nm missed the measured one by 4 percentage points in the median, but by 19 to 28 in copper, TiN and AuAl₂, and in an earlier test by 38 in VN."}, "notes": ["The spectrum is that of independent particles, without local fields or spin–orbit coupling. The free electrons' damping isn't calculated, but taken as 0.1 eV. The transitions between bands are smeared by 0.1 eV, and their lifetimes, which would smooth peaks and dips, are left out.", "A reflectance is a flat surface's at normal incidence, and the colour is that of its mirror reflection in daylight. They and ε are means over polarisations. The film is free-standing and has that mean ε, and the sunlight is AM1.5G. The sphere is far smaller than the wavelength, and a value for a range is a mean over photon energy.", "The lowest plasmon is taken as the first energy at which ε₁ rises through zero with an ε₂ under 2, or under 5 if that zero is sharp. The strongest peak of energy loss can lie far higher. Over 8 eV ε₁ often grazes zero, so the plasmon can be many eV wide, and another zero could have counted. Its energy hasn't been tested against measurement."], "structure": {"cell": {"a": 4.291, "c": 12.203}, "sites": [["Sc", "2a", 0, 0, 0], ["Ru", "8g", 0, 0.5, 0.1326], ["Ge", "2b", 0, 0, 0.5], ["Ge", "4e", 0, 0, 0.2472]], "relaxed_in": "r²SCAN", "starting_structure": "a guess, made by putting other elements into another crystal's structure, and relaxing or resizing it with learned potentials"}, "values": {"unscreened_plasma_energy_of_free_electrons_eV": 4.6, "least_unscreened_plasma_energy_over_polarisations_eV": 4.09, "polarisation_of_plasmon_and_onset": "across c", "lowest_plasmon_eV": 20.73, "interband_onset_eV": null, "reflectance_percent": {"450 nm": 49, "550 nm": 48, "633 nm": 45, "650 nm": 45}, "permittivity_at_633_nm": {"ε1": 15, "ε2": 15}, "interband_ε2": {"0.5 eV": 9.6, "0.75 eV": 4.7, "1 eV": 5.3, "1.25 eV": 11, "1.5 eV": 14, "2 eV": 16, "3 eV": 18, "5 eV": 14}, "colour_CIELAB": {"L*": 74, "a*": 0, "b*": -1, "C*": 1}, "sunlight_absorbed_by_an_opaque_piece_percent": 52, "daylight_through_a_10_nm_film_percent": 23, "width_of_hyperbolic_range_eV": 0.0, "absorption_of_a_small_sphere_in_water_um2_per_um3": {"400 to 700 nm": 8.9, "700 to 1350 nm": 5.6}, "mean_interband_ε2_from_800_to_2500_nm": 8.1}, "ground_state": {"method": "r²SCAN", "program": "dft", "energy_above_hull_meV_per_atom": 0, "magnetic_order": "none"}, "notes_on_the_results": {"notes": ["The free electrons' plasma energy is 4.60 eV (4.8 across c and 4.1 along c). The plasmon is given for light polarised across c, where the crystal conducts best. That polarisation's ε₁ first rises through zero at 1.02 eV, but with an ε₂ of 6.1 that is too damped to count as a plasmon. The lowest zero that is sharp, or has little loss, is the plasmon at 20.73 eV.", "Up to 8 eV, the mean ε₂ of the transitions between bands has local peaks of 22 at 2.6 eV, 19 at 3.9 eV and 13 at 6.1 eV. For light polarised across c, the ε₂ of the transitions between bands is already over 1 at 0.3 eV, the lowest energy that is looked at, so no onset is given. A clear window, in which it stays under 1 just above the plasmon, is looked for only where the plasmon lies under 5 eV.", "Between 0.5 and 5 eV, a small sphere of it in water absorbs with its most prominent peak at 0.97 eV, where its cross-section for each volume is 12 μm² per μm³ and ε is −3.1 + 6.1i for the polarisation that absorbs most. By 5 eV that cross-section has risen further, to 37. The sphere's plasmon needs ε₁ near −3.5 and a small ε₂.", "From 4.73 eV to 5.72 eV, ε₁ is negative for one polarisation and positive for another, and that is the widest of several such stretches. But to count as hyperbolic it has to be larger in size than ε₂ in both, and no such range is 0.05 eV wide. Within that stretch it comes nearest at 4.96 eV, where ε is −1.3 + 13i across c and 2.8 + 15i along c."]}, "run_times": {"this_property": ["r²SCAN single point with independent-particle optics (8 atoms, 512 k-points, 120 bands, k·p interpolation between the k-points): 83 s on 4 vCPUs (AMD EPYC)."]}}